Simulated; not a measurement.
{"formula": "MgSc2S4", "space_group": "Fd-3m", "property": "point defect", "of": {"defect": "Zr on Sc's site"}, "method": {"name": "r²SCAN supercell at one k-point, searched from several starting structures in PBEsol, corrected for its size, and set against HSE06's band edges", "program": "VASP 6.6.1, with our DFT code for the band edges and the permittivity, our DFT code for the search for higher spins, and pydefect 0.10.1 for the correction", "known_error": "Twenty donors' levels were 0.15 eV from measured ones on average, but the seven deeper than 0.1 eV were 0.4 off and the worst 1.4; formation energies were 0.5 eV off for Schottky and Frenkel pairs, nearly all in halides, and a like calculation of neutral oxygen vacancies was 0.8 eV off."}, "notes": ["Charges from +1 to −1 were calculated, in a supercell of 56 atoms whose images lie 10.7 Å apart. There, at one mean-value k-point, away from Γ, VASP relaxed eight defect structures with PBEsol, and then, with r²SCAN, the best at each charge that the defect held. A relaxation stops, often at its first step in the second functional, once it is predicted to gain under 4 meV more in the first or 8 meV in the second, and that gain is counted. One that runs out of steps may have up to 50 meV left. The size correction (after Kumagai and Oba) uses a static permittivity of 13.9.", "The remaining notes are on the crystal's structure and ground state.", "The gap in r²SCAN is typically 20 to 30% too narrow, by our tests."], "caution": "Some of these results are doubtful; see the notes after them.", "values": {"host_band_gap_eV": 2.63, "stable_charges": [1, 0], "further_charges_may_be_stable": true, "transition_levels": [{"charges": "+1/0", "above_valence_band_eV": null, "below_conduction_band_eV": null}], "formation_energy_with_fermi_level_at_valence_band_top_eV": {"+1": -1.86, "0": null, "-1": 3.09}, "formation_energy_with_fermi_level_in_mid_gap_eV": -0.54, "growth_for_these_energies": {"favours_the_defect": "most", "chemical_potentials_from_elements_at_0_K_eV": {"Zr": -1.82, "Sc": -2.7}, "in_equilibrium_with": ["solid MgS from the Materials Project", "solid Zr₂S₃ (structure by analogy)"]}, "unpaired_electrons": {"+1": 0, "0": 1}}, "structure": {"origin_choice": 2, "cell": {"a": 10.663}, "sites": [["Mg", "8a", 0.125, 0.125, 0.125], ["Sc", "16d", 0.5, 0.5, 0.5], ["S", "32e", 0.2577, 0.2577, 0.2577]], "relaxed_in": "r²SCAN", "starting_structure": "a measured one from the Crystallography Open Database"}, "ground_state": {"method": "r²SCAN", "program": "our DFT code", "energy_above_hull_meV_per_atom": 0, "magnetic_order": "none"}, "notes_on_the_results": {"notes": ["Aligned by the mean electrostatic potential, HSE06's valence-band top lies 0.35 eV below r²SCAN's, and its conduction-band bottom 0.27 eV above r²SCAN's, whose gap is 2.01 eV with the supercell's settings. Unless it is said below, a deep level stays put while those edges move, so its depth changes by that edge's shift.", "It isn't known whether the defect can turn negative.", "At a charge of +1, it has 6 S at 2.57 Å, where Sc had 6 S at 2.59 Å. At a charge of 0 the defect has the localised electron. 54% of its orbital is on one Zr. The Zr's 6 bonds to S, of 2.57 Å, lengthen by 0.03 Å.", "Where a closed shell's last filled and first empty orbitals lay close in energy and were at least partly localised, our DFT code relaxed it in r²SCAN both without spin and as a triplet. For the charge of −1, where they lay 0.12 eV apart, the triplet was then relaxed in VASP too, and there it lies 0.60 eV lower than the closed shell once the spread carriers have moved with the band edges (0.05 eV lower before), and so takes its place. No state with opposed spins and no net moment was sought.", "The following capture's numbers are only for information, and aren't settled, since the energy of one of its two charges isn't. At a charge of 0 the defect can capture a hole from the valence-band top, which frees 2.27 eV. The atoms then move, by 1.0 amu^½ Å in mass-weighted distance, and give 0.31 eV to phonons, so the emission peaks at 1.97 eV. Of that relaxation, 0.17 eV is the correction for the cell's size, mostly for the ions' polarisation beyond it. The motion and its forces are only those within the cell. By the forces that set off that motion, the phonons' mean energy is 41 meV, and so the Huang–Rhys factor is 7.5. That makes the band 0.27 eV wide at half its height in the cold, and 0.33 eV at 300 K. The two states' parabolas cross 3.1 eV up, which is the classical barrier to capture without light. Any error in HSE06's gap passes into these energies.", "Where Zr has a partly filled d or f shell, its levels are less sure, since r²SCAN misplaces such a shell. At a charge of −1 the extra electrons spread widely from each of the search's usual starting structures that settled in PBEsol, whose conduction band lies too low. So three distorted starting structures were relaxed again at a k-point where that band lies 0.46 eV higher. None gave a settled structure with those electrons localised in the gap. The triplet at that charge comes from a separate test. A DX centre isn't ruled out.", "At a charge of 0 the electron is loosely trapped. In our tests such ones came out up to 1.1 eV deeper than in HSE06, so that charge's energy and levels aren't settled.", "These numbers aren't settled, and are only for information. With the Fermi level at the valence-band top, the formation energy came out at 0.42 eV at a charge of 0. A localised carrier's energy is from an orbital of the distorted cell without it, and moves with its band edge from r²SCAN to HSE06. Counted from the valence-band top, the runs put the level (+1/0) at 2.27 eV.", "With the Fermi level less than 1.86 eV above the valence-band top its energy is below zero, so it would form until it had pushed the Fermi level back.", "Only the nearest neighbours are listed, so longer bonds may be left out. HSE06 often makes so wide a gap too narrow, by a few tenths of an eV or, in the widest, by over 2 eV, so levels may lie further from one edge or both than is given, and one just inside the true gap may be missed. The edges' error also passes into the formation energies of charged states, and of those with a shallow or localised carrier."]}, "run_times": {"this_property": ["Our DFT code, r²SCAN single point (14 atoms, 3×3×3 k-mesh): 5 s on 4 vCPUs (AMD EPYC).", "Our DFT code, HSE06 single point (14 atoms, 3×3×3 k-mesh): 14 s on 16 vCPUs (AMD EPYC).", "Our DFT code, r²SCAN single point with band energies (14 atoms, 4×4×4 k-mesh, bands at 4 k-points): 10 s on 4 vCPUs (AMD EPYC).", "Our DFT code, r²SCAN DFPT Γ-point phonons, permittivity and Born charges with their ground state (14 atoms, 4×4×4 k-mesh, further k-points of its own for the field's response): 40 s on 16 vCPUs (AMD EPYC).", "pydefect, finite-size charge corrections, 14 runs: 2 to 5 s each on 4 vCPUs (AMD EPYC), summing to 39 s.", "Our DFT code, r²SCAN relaxation of a supercell's atoms, to compare its spins, 2 runs (56 atoms, 1 k-point): 50 s (2 steps) and 2.6 min (spin-polarised, 3 steps) on 4 vCPUs (Intel Xeon).", "Its runs, timed or not, include those on the perfect crystal, and any on an element, but not those behind its hull of competing phases."]}}